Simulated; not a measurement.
{"material": "MoSSe (S–Mo–Se from the bottom) on MoSSe (Se–Mo–S from the bottom), parallel, under a vertical pressure of 1 GPa", "series": ["MoSSe (S–Mo–Se from the bottom) on MoSSe (Se–Mo–S from the bottom), parallel: the vertical pressure changes"], "method": "Plane-wave PAW DFT in VASP, with static nuclei and a dipole correction, for a free-standing stack. It's relaxed in r²SCAN+rVV10 at 380 eV and 12×12 k-points, and again in each of rev-vdW-DF2, optB86b-vdW and LDA, on that method's own lattice. The lattice is the lone layer's. HSE06-D3(BJ) gives single points on the r²SCAN+rVV10 structures, at 350 eV and 9×9 k-points. Levels are generalised Kohn–Sham ones, on the mesh and the lines of symmetry, or for HSE06 on its mesh and at the main method's edges and valleys. Spin–orbit coupling is left out unless it's named, and starts with spin were tried in r²SCAN+rVV10. Each layer's type of structure is assumed, and it may never have been made in that form. The whole upper layer is shifted along the cell's long diagonal, and at each shift only its mean place in the plane is held. Each stacking keeps its symmetry, which in the hollows is threefold. Barriers and stresses are read from a Fourier series through those energies and slopes. The pressure is a constant force on the outermost atoms, whose work the energies include. Real bilayers switch by moving their walls, so the barrier gives no coercive field. The FFT grids are set by hand, so that compared runs share them, and VASP warns wherever one is under its accurate size.", "definitions": "In the eclipsed stacking the facing anions lie over each other, and the hollow ones are a third and two thirds of the cell's long diagonal from it. A stacking's letters are its planes' sites from the bottom, with capitals for the anions and a space between layers. Two layers are parallel if the sites run the same way from the first plane of each to its second. The binding energy is against the layers alone on the same lattice, per area of one interface, and a spacing is between the facing planes of atoms. The potential's step is the electrostatic potential in the vacuum above less that below, and so is positive where the dipole points up. An electron's vacuum level is that much higher below than above. The polarisation is the dipole per area, which is ε₀ times the step. The moved electrons are those that cross the middle of a gap as the layers are put together.", "known_errors": ["Against measurements, r²SCAN+rVV10's mean absolute error, as a share of their mean, is 16% for the steps of BN's and four dichalcogenides' parallel stacks of 2 to 6 layers (chiefly Wang et al., arXiv:2108.07659, and Cao et al., arXiv:2407.20303; 14 values, mostly too low; 18% in changes between like cases, with 13 of 16 the right way; mark met); 2.8% for a BN bilayer's steps up to 1.7 GPa (arXiv:2609.30491; 5 values, mostly too high; 13% in changes between like cases, with 10 of 10 the right way; mark met); 6% for the splittings at K between the layers of WSe₂ (2 values; 36% in changes between like cases, with 1 of 1 the right way; mark met); 7% for bilayers' shear modes (10 values, mostly too low; 29% in changes between like cases, with 4 of 4 the right way; mark met); 6% for their breathing modes (7 values, mostly too low; 48% in changes between like cases, with 5 of 5 the right way; mark met); 51% for a shear wall's width in WS₂ (Weston et al., arXiv:1911.12664, who don't define it; 1 value, too high; mark missed); 0.3% for hexagonal layers' lattice constants, against their bulk crystals' (11 values, mostly too high; 2.2% in changes between like cases, with 53 of 53 the right way; mark met); 1.6% for the distances between layers' middles, against their bulk crystals' (13 values, mostly too high; 3.4% in changes between like cases, with 67 of 67 the right way; mark met). The marks are our own, and were set beforehand.", "Barriers and binding energies weren't checked against measurements. In an early sample of these bilayers, the bridge's energy differs from the RPA's by 6% (40 cases, and 30% at worst) in r²SCAN+rVV10, and by 77% (40 cases, mostly above, and 124% at worst) in HSE06-D3(BJ). Neither the RPA nor HSE06-D3(BJ) has its own spacings, on which that energy depends steeply.", "The LDA has no long-range dispersion. Its binding energies in an early sample of bilayers differ from r²SCAN+rVV10's by 34% (144 cases, mostly below, and 50% at worst).", "In an early sample, Quantum ESPRESSO differs from VASP by 7% (47 cases, mostly below, and at worst −9.9 against +1.9 mV) in the step, and 11% (56 cases, mostly below, and 18% at worst) in the bridge's energy. Each such percentage is the sum of the differences' sizes over the sum of the values'. A later case can differ by more than the sample's worst.", "A Janus layer's own step differs between the codes through Quantum ESPRESSO's potentials, which were made for PBE. In one MoSSe layer its step is 11% under VASP's with PseudoDojo's and 5% over with SG15's, while harder potentials move VASP's by under 2%.", "Band edges and gaps weren't checked against measurements. These methods' gaps, HSE06's included, are usually under a free layer's quasiparticle gap."], "layers_from_the_bottom": [{"layer": "MoSSe (Se–Mo–S from the bottom)", "structure": "trigonal prismatic (H)", "r²SCAN+rVV10": {"own_lattice_constant_A": 3.236, "strain_percent": 0.0, "size_of_its_own_step_V": 0.741}}, {"layer": "MoSSe (S–Mo–Se from the bottom)", "structure": "trigonal prismatic (H)", "r²SCAN+rVV10": {"own_lattice_constant_A": 3.236, "strain_percent": 0.0, "size_of_its_own_step_V": 0.741}}], "symmetry": "The two hollow stackings are each other's mirror images, with the same energy and opposite dipoles. So only the first is listed, and the bridge and the eclipsed stacking have no vertical dipole.", "lattice_constant_A": {"r²SCAN+rVV10": 3.236, "rev-vdW-DF2": 3.228, "optB86b-vdW": 3.225, "LDA": 3.182}, "stackings": {"first hollow": {"sites": "AbA BcB", "spacing_A": {"r²SCAN+rVV10": 2.952, "rev-vdW-DF2": 2.867, "optB86b-vdW": 2.881, "LDA": 2.743}, "potential's_step_mV": {"r²SCAN+rVV10": -81.7, "rev-vdW-DF2": -91.9, "optB86b-vdW": -88.3, "LDA": -118.7, "HSE06-D3(BJ)": -76.3}, "upward_force_left_on_the_upper_layer_eV_per_A_per_cell": {"HSE06-D3(BJ)": -0.145}, "electrons_moved_up_1e12_per_cm2": {"r²SCAN+rVV10": [2.74]}, "rise_of_the_mean_potential_at_the_atoms_between_the_layers_mV": {"r²SCAN+rVV10": -80.0, "rev-vdW-DF2": -89.7, "rev-vdW-DF2 with spin–orbit coupling": -89.7, "optB86b-vdW": -86.1, "LDA": -115.5, "HSE06": -75.0}, "shear_mode_of_rigid_layers_per_cm": {"r²SCAN+rVV10": 22.2, "rev-vdW-DF2": 23.7, "optB86b-vdW": 23.2, "LDA": 26.7}, "breathing_mode_of_rigid_layers_per_cm": {"r²SCAN+rVV10": 38.8, "rev-vdW-DF2": 39.9, "optB86b-vdW": 39.2, "LDA": 41.8}, "gap_eV": {"r²SCAN+rVV10": 0.902, "rev-vdW-DF2": 0.814, "rev-vdW-DF2 with spin–orbit coupling": 0.795, "optB86b-vdW": 0.842, "LDA": 0.662, "HSE06": 1.302}, "valence_and_conduction_edges_against_the_vacuum_above_eV": {"r²SCAN+rVV10": [-4.826, -3.924], "rev-vdW-DF2": [-4.793, -3.979], "rev-vdW-DF2 with spin–orbit coupling": [-4.786, -3.992], "optB86b-vdW": [-4.761, -3.919], "LDA": [-4.683, -4.021], "HSE06": [-5.024, -3.722]}, "their_places": {"r²SCAN+rVV10": ["Γ, with 47% and 53% on the layers from the bottom", "K, with 100% and 0% on the layers from the bottom"], "rev-vdW-DF2 with spin–orbit coupling": ["Γ, with 47% and 53% on the layers from the bottom", "0.55 of the way from Γ to K, with 67% and 33% on the layers from the bottom"], "HSE06": ["Γ, with 47% and 53% on the layers from the bottom", "K, with 100% and 0% on the layers from the bottom"]}, "splitting_of_the_top_two_filled_levels_at_K_meV": {"r²SCAN+rVV10": 85.0, "rev-vdW-DF2": 96.0, "rev-vdW-DF2 with spin–orbit coupling": 96.0, "optB86b-vdW": 92.0, "LDA": 125.0, "HSE06": 80.0}}, "bridge": {"sites": "midway between the hollows", "energy_over_the_first_hollow_meV_per_cell": {"r²SCAN+rVV10": 21.82, "LDA": 28.69, "HSE06-D3(BJ)": 31.8}, "spacing_A": {"r²SCAN+rVV10": 3.048, "LDA": 2.873}, "upward_force_left_on_the_upper_layer_eV_per_A_per_cell": {"HSE06-D3(BJ)": -0.13}}, "eclipsed": {"sites": "AbA AbA", "energy_over_the_first_hollow_meV_per_cell": {"r²SCAN+rVV10": 109.43, "optB86b-vdW": 110.56, "LDA": 118.38, "HSE06-D3(BJ)": 161.89}, "spacing_A": {"r²SCAN+rVV10": 3.545, "rev-vdW-DF2": 3.481, "optB86b-vdW": 3.488, "LDA": 3.463}, "upward_force_left_on_the_upper_layer_eV_per_A_per_cell": {"HSE06-D3(BJ)": -0.104}}}, "sliding_between_the_hollows": {"change_in_the_step_from_the_first_to_the_second_mV": {"r²SCAN+rVV10": 163.4, "rev-vdW-DF2": 183.9, "optB86b-vdW": 176.6, "LDA": 237.3, "HSE06-D3(BJ)": 152.6}, "half_the_change_in_polarisation_pC_per_m": {"r²SCAN+rVV10": 0.723, "rev-vdW-DF2": 0.814, "optB86b-vdW": 0.782, "LDA": 1.051, "HSE06-D3(BJ)": 0.675}, "methods_agree_on_that_change's_sign": "yes", "barrier_from_the_lower_hollow_meV_per_cell": {"r²SCAN+rVV10": 21.82, "LDA": 28.69}, "barrier_from_the_lower_hollow_meV_per_A2": {"r²SCAN+rVV10": 2.406, "LDA": 3.273}, "largest_shear_stress_out_of_the_lower_hollow_MPa": {"r²SCAN+rVV10": 647.0, "optB86b-vdW": 698.0, "LDA": 906.0}}, "lone_wall_between_opposite_domains": {"model": "These are worked out from each method's sliding curve and the layer's stiffness, by the continuum Frenkel–Kontorova model of two flat sheets that share the strain, and not from a cell with a wall in it. A shear wall runs along the slip, and a tensile one across it. The width is the slip over its steepest gradient.", "layer's_C11_and_C12_N_per_m": {"r²SCAN+rVV10": [132.2, 31.5], "rev-vdW-DF2": [126.2, 28.2], "optB86b-vdW": [127.1, 28.4], "LDA": [135.2, 29.4]}, "shear_wall's_energy_eV_per_nm": {"r²SCAN+rVV10": 1.08, "rev-vdW-DF2": 1.125, "optB86b-vdW": 1.108, "LDA": 1.28}, "shear_wall's_width_nm": {"r²SCAN+rVV10": 3.38, "rev-vdW-DF2": 3.15, "optB86b-vdW": 3.22, "LDA": 2.92}, "tensile_wall's_energy_eV_per_nm": {"r²SCAN+rVV10": 1.75, "rev-vdW-DF2": 1.806, "optB86b-vdW": 1.778, "LDA": 2.046}, "tensile_wall's_width_nm": {"r²SCAN+rVV10": 5.47, "rev-vdW-DF2": 5.06, "optB86b-vdW": 5.17, "LDA": 4.66}}, "r²SCAN+rVV10_along_the_long_diagonal": {"shift_from_the_eclipsed_stacking_A": [0.0, 0.934, 1.868, 2.335, 2.802], "energy_meV_per_cell": [109.43, 67.71, 0.0, 12.3, 21.82], "spacing_A": [3.545, 3.296, 2.952, 3.005, 3.048], "potential's_step_mV": [0.0, -14.6, -81.7, -53.5, 0.0]}, "r²SCAN+rVV10_structure_in_the_first_hollow": {"cell_A": [[2.802, -1.6178, 0.0], [2.802, 1.6178, 0.0], [0.0, 0.0, 24.0]], "fractional_positions": {"Se": "0.0000 0.0000 0.3046; 0.3333 0.3333 0.6954", "Mo": "0.3333 0.3333 0.3750; 0.6667 0.6667 0.6249", "S": "0.0000 0.0000 0.4385; 0.3333 0.3333 0.5615"}}, "run_times": ["r²SCAN+rVV10 relaxation in VASP, 7 runs (3 to 6 atoms): 49 to 266 s each on 8 vCPUs (AMD EPYC, Intel Xeon).", "r²SCAN+rVV10 relaxation in VASP, 4 runs (6 atoms): 215 to 404 s each on 16 vCPUs (AMD EPYC, Intel Xeon).", "r²SCAN+rVV10 single point and bands in VASP (6 atoms): 142 s on 16 vCPUs (Intel Xeon).", "r²SCAN+rVV10 single points in VASP (6 atoms): 645 s on 8 vCPUs (AMD EPYC).", "rev-vdW-DF2 relaxation in VASP, 9 runs (3 to 6 atoms): 29 to 267 s each on 8 vCPUs (AMD EPYC, Intel Xeon).", "rev-vdW-DF2 single point and bands in VASP (6 atoms): 73 s on 8 vCPUs (AMD EPYC).", "rev-vdW-DF2 single point and bands with spin–orbit coupling in VASP (6 atoms): 251 s on 16 vCPUs (AMD EPYC).", "rev-vdW-DF2 single points in VASP (6 atoms): 212 s on 8 vCPUs (AMD EPYC).", "optB86b-vdW relaxation in VASP, 9 runs (3 to 6 atoms): 31 to 313 s each on 8 vCPUs (AMD EPYC, Intel Xeon).", "optB86b-vdW single point and bands in VASP (6 atoms): 80 s on 8 vCPUs (Intel Xeon).", "optB86b-vdW single points in VASP (6 atoms): 204 s on 8 vCPUs (AMD EPYC).", "LDA relaxation in VASP, 9 runs (3 to 6 atoms): 12 to 448 s each on 8 vCPUs (AMD EPYC, Intel Xeon).", "LDA single point and bands in VASP (6 atoms): 79 s on 8 vCPUs (AMD EPYC).", "LDA single points in VASP (6 atoms): 191 s on 8 vCPUs (AMD EPYC).", "HSE06-D3(BJ) single point in VASP, 3 runs (6 atoms): 378 to 885 s each on 32 vCPUs (AMD EPYC, Intel Xeon).", "r²SCAN+rVV10 single points with spin in VASP (6 atoms): 532 s on 8 vCPUs (AMD EPYC).", "r²SCAN+rVV10 single points of the layers, together and alone, in VASP (6 atoms): 191 s on 8 vCPUs (AMD EPYC)."]}